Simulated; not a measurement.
{"formula": "Tl2Hg3S4", "space_group": "C2/c", "property": "relaxed structure and ground state", "method": {"name": "optB88-vdW", "program": "VASP 6.6.1", "in_general": "The crystal is relaxed with density functional theory in VASP, a plane-wave PAW code, using optB88-vdW, a nonlocal van der Waals functional, with spin. DFT starts from a learned potential's guess (PET-MAD or PET-OMat) where that lies near the starting structure, and from the starting structure too where the guess goes far. A few collinear magnetic orders are tried wherever a moment survives, and the relaxation keeps the starting symmetry unless such an order lowers it. All this is at 0 K, for perfectly ordered crystals, without zero-point energy, spin–orbit coupling or a Hubbard U. VASP gives the energies, forces and stresses, and our own optimiser moves the atoms and the cell, with the stress corrected for the finite cutoff.", "caveats": ["Spin–orbit coupling, which is left out, may narrow this gap. In our tests on 202 insulators with thallium, pooled over methods from PBE and r²SCAN to hybrids and G₀W₀, it took 0.15 eV off the gap in the median, and up to 1.0."]}, "structure": {"cell": {"a": 11.781, "b": 6.79, "c": 13.32, "beta": 114.75}, "sites": [["Tl", "8f", 0.1778, 0.0771, 0.053], ["Hg", "4e", 0, 0.1223, 0.25], ["Hg", "8f", 0.0585, 0.3899, 0.6526], ["S", "8f", 0.0862, 0.3465, 0.4262], ["S", "8f", 0.1795, 0.1153, 0.7544]], "relaxed_in": "optB88-vdW", "starting_structure": "a measured one from the Crystallography Open Database", "before_relaxation": {"space_group": "C2/c", "cell": {"a": 11.493, "b": 6.695, "c": 12.937, "beta": 114.98}, "sites": [["Tl", "8f", 0.174, 0.0785, 0.0494], ["Hg", "4e", 0, 0.1252, 0.25], ["Hg", "8f", 0.0616, 0.3869, 0.6522], ["S", "8f", 0.0871, 0.3527, 0.4256], ["S", "8f", 0.1787, 0.1093, 0.7566]]}}, "values": {"volume_Å3_per_atom": 26.88, "density_g_per_cm3": 7.82, "formation_energy_eV_per_atom": -0.245, "band_gap_eV": 1.42, "least_direct_gap_eV": 1.64, "magnetic_order": "none"}, "measured": ["Measured at an unlisted temperature: a = 11.493 Å, b = 6.695 Å, c = 12.937 Å and β = 114.98° (Johnsen et al., Chemistry of Materials, 2011; COD 4000817). The relaxed volume is 7.2% larger. In the measured cell, the relaxed fractional coordinates put every atom within 0.06 Å of its measured place."], "notes_on_the_results": {"notes": ["Relaxed Tl₂Hg₃S₄: space group C2/c, 18 atoms in the primitive cell, 26.88 Å³ per atom, 7.82 g/cm³", "Neighbours: Tl has 4 S at 2.98 to 3.28 Å, 1 Tl at 3.52 Å and 1 Hg at 3.66 Å [TlS₄, all to one side, with angles of 72 to 160°; 1 more S at 3.72 Å]. Hg1 has 4 S (2 at 2.62 and 2 at 2.64 Å) [HgS₄ tetrahedron, angles 105 to 112°]. Hg2 has 4 S (2 at 2.39, 1 at 3.18 and 1 at 3.19 Å, the nearest two 168° apart), 1 Hg at 3.41 Å and 1 Tl at 3.66 Å [HgS₄, with angles of 84 to 168°]. S1 has 3 Hg (1 at 2.39, 1 at 2.62 and 1 at 3.18 Å, the nearest two 96° apart) and 2 Tl at 3.10 and 3.28 Å. S2 has 3 Hg (1 at 2.39, 1 at 2.64 and 1 at 3.19 Å, the nearest two 100° apart) and 2 Tl at 2.98 and 3.19 Å.", "Formation energy: −0.245 eV per atom, from hcp Tl (space group P6_3/mmc), β-Hg (space group I4/mmm; optB88-vdW puts this form 26 meV per atom lower than α-Hg) and orthorhombic S₈ (space group Fddd).", "Magnetism: no moments survive from a start with parallel spins.", "Band gap (optB88-vdW): 1.42 eV, indirect, from the zone-boundary point k = (0.5, 0.5, 0) to Γ. The least direct gap is 1.64 eV, at Γ. Spin–orbit coupling, which is left out, may narrow this gap. In our tests on 202 insulators with thallium, pooled over methods from PBE and r²SCAN to hybrids and G₀W₀, it took 0.15 eV off the gap in the median, and up to 1.0. Here k is in the reciprocal axes of the conventional cell."]}, "run_times": {"this_calculation": ["VASP, optB88-vdW single point (18 atoms, 15 k-points, spin-polarised, light settings): 2.4 min on 32 vCPUs (Intel Xeon).", "The learned potential PET-OMat, finite-difference Hessian to precondition DFT's relaxation, 2 runs (18 atoms): 7 to 10 s each on 4 vCPUs (AMD EPYC).", "VASP, optB88-vdW relaxation, 2 runs (18 atoms): 4.5 min (15 k-points, 4 steps) and 6.4 min (50 k-points, 3 steps) on 32 vCPUs (Intel Xeon).", "VASP, optB88-vdW single point with band energies (18 atoms, 24 k-points, bands at 96 k-points): 6.3 min on 32 vCPUs (Intel Xeon).", "Together these used 10 vCPU-hours."]}}